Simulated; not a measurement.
{"material": "amorphous Ta₅₄Hf₂₅Ti₆Te₁₅ oxide", "family": "optical oxide films and glasses", "design": {"base": "Ta", "second": "Ti", "second_percent": 6, "third": "Hf", "third_percent": 25, "fourth": "Te", "fourth_percent": 15}, "nominal_atomic_percent": {"Hf": 7.65, "O": 69.42, "Ta": 16.51, "Te": 4.59, "Ti": 1.83}, "method": "One cell of this glass, which learned potentials quenched from the melt and DFT then relaxed. One cell's values scatter about the glass's. Springs kept the hot anions from pairing. So fast a quench leaves more disorder than a real glass has, and the composition may really crystallise or unmix. VASP then calculated the cells in r²SCAN+rVV10 at one k-point, without spin. A cell counts as relaxed if no force is over 0.15 eV/Å. A learned potential proposes how the ions follow a strain or a field, and directions in which it slides are pinned. That can leave one cell's modulus a fifth too high. The moduli are Voigt's averages, an upper bound. Neighbours are counted within 1.32 times the cation's usual distance to its three nearest anions, and their means are over the cations. The mean bond length averages each kind of bond's median. The formation energy is from the elements' crystals and molecules, whose runs had their own cutoff and k-meshes, with no correction. The electrons' responses are plain r²SCAN's. The spectrum is of independent electrons on a finer mesh, with the empty bands raised by HSE06's shift. Tauc's line is fitted where α is 30,000 to 200,000 per cm, and no gap is given where it ends well below the cells' lowest transitions. The index is at 633 nm, from ε∞ in a finite field, with that spectrum's dispersion.", "check_against_measurements": {"summary": "Against measurements on dense films and bulk glasses of oxides and oxynitrides, this method's mean error, and its root-mean-square error in a change, were: density 1% low and 5% (45 cases); Young's modulus 18% low and 21% (29 cases); index 1% high and 3% (34 cases); dielectric constant κ 3% low and 37% (76 cases); Tauc gap 13% low and 23% (31 cases, and 1 with no value). Over amorphous materials of all sorts, they were 1% high and 2% for 50 bond lengths, and 1% high and 13% for 53 coordination numbers. No formation energy or thermal conductivity was compared.", "properties": {"density": {"bar": "met", "least_change_taken_as_resolved": "12%"}, "Young's modulus": {"bar": "missed, with an error in a change of 21% (23% among films), against a bar of 11% and 64% for predicting no change", "least_change_taken_as_resolved": "26%"}, "refractive index": {"bar": "missed, with an error in a change of 4.1% among films, against a bar of 3.5% and 19% for predicting no change", "least_change_taken_as_resolved": "7%"}, "dielectric constant κ": {"bar": "missed, with an error in a change of 37% (45% among films), against a bar of 15% and 90% for predicting no change", "least_change_taken_as_resolved": "57%"}, "Tauc gap": {"bar": "missed, with an error in a change of 23%, against a bar of 9% and 39% for predicting no change", "least_change_taken_as_resolved": "26%"}, "mean bond length": {"bar": "missed, with an error in a change of 2.7% among films, against a bar of 2% and 22% for predicting no change", "least_change_taken_as_resolved": "4%"}, "mean coordination number": {"bar": "missed, with an error in a change of 13% (15% among films), against a bar of 10% and 69% for predicting no change", "least_change_taken_as_resolved": "17%"}}}, "atoms_in_the_cell": {"Hf": 7, "O": 68, "Ta": 16, "Te": 5, "Ti": 2}, "density_g_per_cm3": 7.425, "youngs_modulus_gpa": 99.941, "mean_coordination": 5.533, "mean_bond_length_angstrom": 1.985, "formation_energy_ev_per_atom": -2.905, "static_dielectric_constant": 21.628, "refractive_index": 2.13, "tauc_gap_ev": 4.299, "bulk_modulus_gpa": 84.82, "shear_modulus_gpa": 38.332, "electronic_dielectric_constant": 4.353, "hse06_gap_between_levels_at_gamma_ev": 4.312, "failures": [], "structure_from_the_learned_potential": {"cubic_cell_side_angstrom": 11.018, "positions_angstrom": {"Hf": [[8.84, 4.489, 2.782], [2.601, 1.229, 1.571], [9.115, 1.461, 0.627], [6.74, 1.484, 5.153], [8.507, 10.02, 3.358], [0.994, 3.142, 3.936], [2.765, 9.885, 10.046]], "O": [[2.458, 8.417, 8.168], [9.556, 8.139, 10.583], [5.08, 2.792, 10.625], [0.143, 7.31, 3.265], [4.589, 5.305, 1.163], [10.652, 9.875, 3.705], [1.49, 6.293, 6.241], [2.242, 2.844, 10.681], [2.358, 0.772, 6.218], [6.506, 10.743, 3.565], [3.938, 0.274, 2.816], [3.032, 7.043, 2.305], [3.822, 0.117, 0.236], [1.761, 5.139, 3.525], [5.933, 3.147, 6.2], [8.563, 7.472, 6.97], [6.511, 0.61, 8.898], [10.98, 1.898, 10.534], [7.129, 1.406, 0.471], [8.403, 6.213, 9.495], [4.236, 4.903, 9.321], [8.492, 0.221, 4.947], [8.16, 2.883, 4.29], [6.403, 5.796, 6.724], [1.852, 9.407, 4.822], [1.477, 10.663, 0.824], [10.868, 5.152, 1.618], [8.099, 5.606, 4.428], [1.646, 1.102, 3.488], [9.3, 4.312, 7.146], [4.272, 10.388, 8.648], [9.731, 10.832, 10.621], [0.675, 9.529, 9.882], [8.232, 1.876, 6.645], [1.134, 2.792, 1.922], [6.933, 4.108, 2.154], [9.629, 3.222, 1.346], [6.198, 7.873, 4.531], [7.512, 10.191, 6.89], [3.812, 2.948, 1.776], [7.244, 8.738, 9.175], [5.276, 8.602, 6.901], [10.722, 10.368, 6.129], [6.789, 3.936, 8.8], [10.311, 4.184, 4.262], [5.575, 2.288, 3.724], [8.843, 8.263, 4.515], [5.171, 0.481, 6.383], [10.543, 4.454, 9.806], [3.768, 5.144, 6.832], [10.31, 1.288, 7.864], [9.23, 0.428, 2.242], [3.61, 7.239, 5.056], [8.529, 6.184, 1.674], [4.576, 4.976, 4.084], [3.615, 8.155, 10.731], [9.659, 9.891, 8.279], [4.238, 2.54, 8.05], [2.398, 3.521, 5.283], [8.538, 2.725, 9.861], [6.178, 7.147, 0.229], [1.967, 0.473, 8.859], [10.861, 1.921, 5.23], [1.974, 5.163, 0.422], [4.997, 8.817, 2.182], [7.916, 8.899, 1.657], [10.894, 7.258, 8.243], [0.994, 7.793, 0.715]], "Ta": [[4.459, 7.325, 1.097], [8.852, 4.459, 8.931], [6.634, 2.181, 9.852], [6.199, 9.831, 8.106], [5.331, 4.312, 7.461], [3.693, 4.122, 10.877], [1.097, 0.057, 4.989], [2.934, 5.349, 5.117], [5.213, 3.81, 2.77], [7.451, 6.845, 5.548], [0.055, 0.437, 9.27], [7.985, 7.444, 0.518], [0.502, 3.729, 0.337], [3.713, 0.885, 7.512], [1.242, 6.41, 2.005], [9.25, 8.102, 8.614]], "Te": [[10.825, 8.325, 4.848], [4.596, 8.776, 5.099], [1.737, 6.722, 8.101], [10.923, 9.414, 0.683], [5.442, 10.693, 1.888]], "Ti": [[9.131, 0.162, 6.734], [9.401, 3.056, 5.611]]}}, "structure_relaxed_by_dft": {"cubic_cell_side_angstrom": 11.009, "positions_angstrom": {"Hf": [[8.847, 4.512, 2.756], [2.588, 1.207, 1.581], [9.102, 1.451, 0.628], [6.726, 1.503, 5.132], [8.518, 10.011, 3.352], [0.991, 3.119, 3.92], [2.767, 9.891, 10.046]], "O": [[2.434, 8.408, 8.121], [9.572, 8.135, 10.575], [5.129, 2.889, 10.688], [0.143, 7.29, 3.298], [4.557, 5.313, 1.175], [10.644, 9.849, 3.708], [1.485, 6.284, 6.216], [2.212, 2.891, 10.605], [2.37, 0.765, 6.226], [6.501, 10.729, 3.553], [3.942, 0.253, 2.802], [3.017, 7.067, 2.348], [3.808, 0.16, 0.206], [1.764, 5.1, 3.503], [5.927, 3.138, 6.187], [8.529, 7.476, 6.978], [6.492, 0.586, 8.913], [10.97, 1.878, 10.544], [7.115, 1.401, 0.478], [8.4, 6.225, 9.484], [4.23, 4.922, 9.292], [8.471, 0.219, 4.944], [8.151, 2.88, 4.274], [6.382, 5.804, 6.694], [1.842, 9.373, 4.825], [1.485, 10.61, 0.858], [10.832, 5.15, 1.635], [8.098, 5.611, 4.409], [1.666, 1.095, 3.505], [9.286, 4.328, 7.128], [4.269, 10.349, 8.63], [9.722, 10.807, 10.625], [0.689, 9.521, 9.889], [8.219, 1.883, 6.632], [1.119, 2.752, 1.904], [6.938, 4.124, 2.148], [9.614, 3.221, 1.337], [6.191, 7.899, 4.505], [7.529, 10.188, 6.925], [3.768, 2.938, 1.765], [7.267, 8.733, 9.228], [5.322, 8.572, 6.888], [10.708, 10.345, 6.12], [6.797, 3.952, 8.789], [10.305, 4.173, 4.244], [5.569, 2.284, 3.687], [8.838, 8.257, 4.518], [5.177, 0.473, 6.382], [10.521, 4.444, 9.799], [3.746, 5.102, 6.815], [10.313, 1.306, 7.848], [9.243, 0.441, 2.257], [3.648, 7.212, 5.095], [8.506, 6.204, 1.641], [4.572, 4.955, 4.062], [3.583, 8.153, 10.737], [9.685, 9.896, 8.289], [4.323, 2.516, 8.097], [2.38, 3.502, 5.28], [8.522, 2.711, 9.844], [6.141, 7.151, 0.23], [1.969, 0.471, 8.855], [10.846, 1.905, 5.212], [1.955, 5.173, 0.454], [4.993, 8.817, 2.198], [7.893, 8.92, 1.644], [10.901, 7.237, 8.22], [0.975, 7.78, 0.725]], "Ta": [[4.436, 7.327, 1.115], [8.826, 4.457, 8.91], [6.619, 2.185, 9.846], [6.212, 9.807, 8.129], [5.333, 4.323, 7.45], [3.67, 4.135, 10.849], [1.109, 0.048, 5.004], [2.929, 5.33, 5.094], [5.201, 3.809, 2.723], [7.447, 6.863, 5.522], [0.047, 0.427, 9.255], [7.957, 7.467, 0.483], [0.479, 3.729, 0.332], [3.729, 0.877, 7.528], [1.242, 6.395, 2.015], [9.263, 8.092, 8.608]], "Te": [[10.82, 8.316, 4.861], [4.595, 8.763, 5.117], [1.742, 6.709, 8.068], [10.914, 9.393, 0.685], [5.454, 10.674, 1.897]], "Ti": [[9.129, 0.18, 6.725], [9.395, 3.061, 5.588]]}}, "run_times": ["melt and quench on the learned potential PET-MAD-S 1.6 (with VASP's single points, to correct its pressure), 6 runs (98 to 102 atoms): 6,262 to 8,311 s each on 4 vCPUs (AMD EPYC, Intel Xeon).", "r²SCAN+rVV10 relaxation in VASP, 6 runs (98 to 102 atoms): 548 to 2,011 s each on 16 vCPUs (AMD EPYC, Intel Xeon).", "r²SCAN response to a field in VASP, 4 runs (98 atoms): 985 to 2,641 s each on 16 vCPUs (AMD EPYC, Intel Xeon).", "r²SCAN+rVV10 force constants in VASP, 4 runs (98 atoms): 777 to 1,087 s each on 16 vCPUs (AMD EPYC).", "r²SCAN+rVV10 elastic constants in VASP, 5 runs (98 to 102 atoms): 1,099 to 1,535 s each on 16 vCPUs (AMD EPYC, Intel Xeon).", "HSE06 levels in VASP, 4 runs (98 atoms): 228 to 293 s each on 16 vCPUs (AMD EPYC).", "r²SCAN optical spectrum in VASP, 4 runs (98 atoms): 692 to 1,134 s each on 16 vCPUs (AMD EPYC, Intel Xeon).", "r²SCAN response to a field in VASP (again, by damped steps, as the Born charges had missed their sum rule) (98 atoms): 4,513 s on 16 vCPUs (AMD EPYC).", "r²SCAN+rVV10 elastic constants in VASP, with no result: 1,479 s on 16 vCPUs (AMD EPYC)."]}